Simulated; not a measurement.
{"series": "Core levels after adsorption of MeOH on bare silicides and aluminides", "what_changes": "the compound", "about": "These values are gathered from the members' own records, and the series may have further members that aren't given here. A pair of members is compared in the methods that have both. The methods disagree on it if two put it in opposite orders, each by more than any stated margin, and it's otherwise too close to tell if one is within that margin. Signs are counted likewise. A percentage is null where the mean size is within the margin. Agreement between methods doesn't show that they're right.", "quantities": [{"quantity": "O 1s binding energy from the Fermi level, in eV", "methods_and_checks": ["Plane-wave PAW DFT in VASP 6.6.1, as the difference of total energies with and without a core hole, corrected on a surface for the hole's periodic images. Each functional takes the same structure, which r²SCAN+rVV10 in our DFT code relaxed, mostly from a learned potential's proposal. Each element's binding energies are tied to one measured line, so the functionals' agreement on their size shows little, and it's their changes between members that test them. The runs have a frozen core, and on our test molecules r²SCAN's 2p shifts of Al, Si, P and S were on average 6 to 7% larger than all-electron PySCF's, by up to 0.6 eV, and some metals' were off by as large a share or more. A small shift whose initial- and final-state parts nearly cancel can be off by a larger one. A member with unlike atoms of an element gives the sort that its note names. Unless the quantity names an element, that atom can be of another element from one member to the next, as the one that binds comes first. Outside metals each face has its own zero, its vacuum level, so a change of binding energy between faces includes that of their potentials, and spectra wouldn't show it as it stands. Members can differ in their site and coverage, and their own records have the known errors."], "members": [{"member": "bare C54-TiSi₂(001)", "note": "1s of O in MeOH, bonded to H and C, and to Ti of the surface; its sort is unchecked against measurements", "r²SCAN": 534.36, "RPBE": 534.2, "PBEsol": 534.26}, {"member": "bare CoSi₂(111), ending in a Si–Co–Si trilayer", "note": "1s of O in MeOH, bonded to H and C, and to Si of the surface; its sort is unchecked against measurements", "r²SCAN": 534.23, "RPBE": 534.16, "PBEsol": 534.2}, {"member": "bare NiSi(010), in the setting Pnma, whose b is the shortest axis", "note": "1s of O in MeOH, bonded to H and C, and to Si of the surface; its sort is unchecked against measurements", "r²SCAN": 534.08, "RPBE": 534.02, "PBEsol": 534.08}, {"member": "bare NiAl(110)", "note": "1s of O in MeOH, bonded to H and C, and to Al of the surface; its sort is unchecked against measurements", "r²SCAN": 533.91, "RPBE": 533.85, "PBEsol": 533.89}, {"member": "bare RuAl(110)", "note": "1s of O in MeOH, bonded to H and C, and to Ru of the surface; its sort is unchecked against measurements", "r²SCAN": 533.38, "RPBE": 533.33, "PBEsol": 533.38}], "agreement": {"margin": 0.1, "all methods": {"on_each_member's_sign": {"agree": 5, "disagree": 0}, "on_each_pair's_order": {"agree": 9, "disagree": 0, "too_close_to_tell": 1}}, "RPBE against r²SCAN": {"on_each_member's_sign": {"agree": 5, "disagree": 0}, "on_each_pair's_order": {"agree": 9, "disagree": 0, "too_close_to_tell": 1}, "mean_difference": -0.08, "mean_absolute_difference_as_percent_of_the_mean_size": 0.0, "mean_absolute_difference_in_changes_between_members_as_percent_of_their_mean_size": 10.1}, "PBEsol against r²SCAN": {"on_each_member's_sign": {"agree": 5, "disagree": 0}, "on_each_pair's_order": {"agree": 9, "disagree": 0, "too_close_to_tell": 1}, "mean_difference": -0.03, "mean_absolute_difference_as_percent_of_the_mean_size": 0.0, "mean_absolute_difference_in_changes_between_members_as_percent_of_their_mean_size": 10.1}}}, {"quantity": "shift from free MeOH's O bonded to H and C, in eV", "methods_and_checks": ["Plane-wave PAW DFT in VASP 6.6.1, as the difference of total energies with and without a core hole, corrected on a surface for the hole's periodic images. Each functional takes the same structure, which r²SCAN+rVV10 in our DFT code relaxed, mostly from a learned potential's proposal. Each element's binding energies are tied to one measured line, so the functionals' agreement on their size shows little, and it's their changes between members that test them. The runs have a frozen core, and on our test molecules r²SCAN's 2p shifts of Al, Si, P and S were on average 6 to 7% larger than all-electron PySCF's, by up to 0.6 eV, and some metals' were off by as large a share or more. A small shift whose initial- and final-state parts nearly cancel can be off by a larger one. A member with unlike atoms of an element gives the sort that its note names. Unless the quantity names an element, that atom can be of another element from one member to the next, as the one that binds comes first. Outside metals each face has its own zero, its vacuum level, so a change of binding energy between faces includes that of their potentials, and spectra wouldn't show it as it stands. Members can differ in their site and coverage, and their own records have the known errors."], "members": [{"member": "bare C54-TiSi₂(001)", "note": "1s of O in MeOH, bonded to H and C, and to Ti of the surface; counted from free MeOH's O bonded to H and C; its sort is unchecked against measurements", "r²SCAN": -0.99, "RPBE": -1.22, "PBEsol": -1.08}, {"member": "bare CoSi₂(111), ending in a Si–Co–Si trilayer", "note": "1s of O in MeOH, bonded to H and C, and to Si of the surface; counted from free MeOH's O bonded to H and C; its sort is unchecked against measurements", "r²SCAN": 0.42, "RPBE": 0.13, "PBEsol": 0.22}, {"member": "bare NiSi(010), in the setting Pnma, whose b is the shortest axis", "note": "1s of O in MeOH, bonded to H and C, and to Si of the surface; counted from free MeOH's O bonded to H and C; its sort is unchecked against measurements", "r²SCAN": -0.3, "RPBE": -0.53, "PBEsol": -0.37}, {"member": "bare NiAl(110)", "note": "1s of O in MeOH, bonded to H and C, and to Al of the surface; counted from free MeOH's O bonded to H and C; its sort is unchecked against measurements", "r²SCAN": -0.36, "RPBE": -0.63, "PBEsol": -0.47}, {"member": "bare RuAl(110)", "note": "1s of O in MeOH, bonded to H and C, and to Ru of the surface; counted from free MeOH's O bonded to H and C; its sort is unchecked against measurements", "r²SCAN": -0.98, "RPBE": -1.17, "PBEsol": -1.0}], "agreement": {"margin": 0.1, "all methods": {"on_each_member's_sign": {"agree": 5, "disagree": 0}, "on_each_pair's_order": {"agree": 8, "disagree": 0, "too_close_to_tell": 2}}, "RPBE against r²SCAN": {"on_each_member's_sign": {"agree": 5, "disagree": 0}, "on_each_pair's_order": {"agree": 8, "disagree": 0, "too_close_to_tell": 2}, "mean_difference": -0.242, "mean_absolute_difference_as_percent_of_the_mean_size": 39.7, "mean_absolute_difference_in_changes_between_members_as_percent_of_their_mean_size": 6.9}, "PBEsol against r²SCAN": {"on_each_member's_sign": {"agree": 5, "disagree": 0}, "on_each_pair's_order": {"agree": 8, "disagree": 0, "too_close_to_tell": 2}, "mean_difference": -0.098, "mean_absolute_difference_as_percent_of_the_mean_size": 16.1, "mean_absolute_difference_in_changes_between_members_as_percent_of_their_mean_size": 11.4}}}, {"quantity": "C 1s binding energy from the Fermi level, in eV", "methods_and_checks": ["Plane-wave PAW DFT in VASP 6.6.1, as the difference of total energies with and without a core hole, corrected on a surface for the hole's periodic images. Each functional takes the same structure, which r²SCAN+rVV10 in our DFT code relaxed, mostly from a learned potential's proposal. Each element's binding energies are tied to one measured line, so the functionals' agreement on their size shows little, and it's their changes between members that test them. The runs have a frozen core, and on our test molecules r²SCAN's 2p shifts of Al, Si, P and S were on average 6 to 7% larger than all-electron PySCF's, by up to 0.6 eV, and some metals' were off by as large a share or more. A small shift whose initial- and final-state parts nearly cancel can be off by a larger one. A member with unlike atoms of an element gives the sort that its note names. Unless the quantity names an element, that atom can be of another element from one member to the next, as the one that binds comes first. Outside metals each face has its own zero, its vacuum level, so a change of binding energy between faces includes that of their potentials, and spectra wouldn't show it as it stands. Members can differ in their site and coverage, and their own records have the known errors."], "members": [{"member": "bare C54-TiSi₂(001)", "note": "1s of C in MeOH, bonded to 3 H and O; its sort is unchecked against measurements", "r²SCAN": 287.43, "RPBE": 287.26, "PBEsol": 287.2}, {"member": "bare CoSi₂(111), ending in a Si–Co–Si trilayer", "note": "1s of C in MeOH, bonded to 3 H and O; its sort is unchecked against measurements", "r²SCAN": 286.76, "RPBE": 286.67, "PBEsol": 286.61}, {"member": "bare NiSi(010), in the setting Pnma, whose b is the shortest axis", "note": "1s of C in MeOH, bonded to 3 H and O; its sort is unchecked against measurements", "r²SCAN": 287.05, "RPBE": 286.94, "PBEsol": 286.87}, {"member": "bare NiAl(110)", "note": "1s of C in MeOH, bonded to 3 H and O; its sort is unchecked against measurements", "r²SCAN": 286.89, "RPBE": 286.79, "PBEsol": 286.72}, {"member": "bare RuAl(110)", "note": "1s of C in MeOH, bonded to 3 H and O; its sort is unchecked against measurements", "r²SCAN": 286.6, "RPBE": 286.52, "PBEsol": 286.44}], "agreement": {"margin": 0.1, "all methods": {"on_each_member's_sign": {"agree": 5, "disagree": 0}, "on_each_pair's_order": {"agree": 10, "disagree": 0}}, "RPBE against r²SCAN": {"on_each_member's_sign": {"agree": 5, "disagree": 0}, "on_each_pair's_order": {"agree": 10, "disagree": 0}, "mean_difference": -0.11, "mean_absolute_difference_as_percent_of_the_mean_size": 0.0, "mean_absolute_difference_in_changes_between_members_as_percent_of_their_mean_size": 10.3}, "PBEsol against r²SCAN": {"on_each_member's_sign": {"agree": 5, "disagree": 0}, "on_each_pair's_order": {"agree": 10, "disagree": 0}, "mean_difference": -0.178, "mean_absolute_difference_as_percent_of_the_mean_size": 0.1, "mean_absolute_difference_in_changes_between_members_as_percent_of_their_mean_size": 9.2}}}, {"quantity": "shift from free MeOH's C bonded to 3 H and O, in eV", "methods_and_checks": ["Plane-wave PAW DFT in VASP 6.6.1, as the difference of total energies with and without a core hole, corrected on a surface for the hole's periodic images. Each functional takes the same structure, which r²SCAN+rVV10 in our DFT code relaxed, mostly from a learned potential's proposal. Each element's binding energies are tied to one measured line, so the functionals' agreement on their size shows little, and it's their changes between members that test them. The runs have a frozen core, and on our test molecules r²SCAN's 2p shifts of Al, Si, P and S were on average 6 to 7% larger than all-electron PySCF's, by up to 0.6 eV, and some metals' were off by as large a share or more. A small shift whose initial- and final-state parts nearly cancel can be off by a larger one. A member with unlike atoms of an element gives the sort that its note names. Unless the quantity names an element, that atom can be of another element from one member to the next, as the one that binds comes first. Outside metals each face has its own zero, its vacuum level, so a change of binding energy between faces includes that of their potentials, and spectra wouldn't show it as it stands. Members can differ in their site and coverage, and their own records have the known errors."], "members": [{"member": "bare C54-TiSi₂(001)", "note": "1s of C in MeOH, bonded to 3 H and O; counted from free MeOH's C bonded to 3 H and O; its sort is unchecked against measurements", "r²SCAN": -1.31, "RPBE": -1.51, "PBEsol": -1.43}, {"member": "bare CoSi₂(111), ending in a Si–Co–Si trilayer", "note": "1s of C in MeOH, bonded to 3 H and O; counted from free MeOH's C bonded to 3 H and O; its sort is unchecked against measurements", "r²SCAN": -0.46, "RPBE": -0.71, "PBEsol": -0.67}, {"member": "bare NiSi(010), in the setting Pnma, whose b is the shortest axis", "note": "1s of C in MeOH, bonded to 3 H and O; counted from free MeOH's C bonded to 3 H and O; its sort is unchecked against measurements", "r²SCAN": -0.73, "RPBE": -0.95, "PBEsol": -0.88}, {"member": "bare NiAl(110)", "note": "1s of C in MeOH, bonded to 3 H and O; counted from free MeOH's C bonded to 3 H and O; its sort is unchecked against measurements", "r²SCAN": -0.79, "RPBE": -1.03, "PBEsol": -0.94}, {"member": "bare RuAl(110)", "note": "1s of C in MeOH, bonded to 3 H and O; counted from free MeOH's C bonded to 3 H and O; its sort is unchecked against measurements", "r²SCAN": -1.16, "RPBE": -1.34, "PBEsol": -1.24}], "agreement": {"margin": 0.1, "all methods": {"on_each_member's_sign": {"agree": 5, "disagree": 0}, "on_each_pair's_order": {"agree": 9, "disagree": 0, "too_close_to_tell": 1}}, "RPBE against r²SCAN": {"on_each_member's_sign": {"agree": 5, "disagree": 0}, "on_each_pair's_order": {"agree": 9, "disagree": 0, "too_close_to_tell": 1}, "mean_difference": -0.218, "mean_absolute_difference_as_percent_of_the_mean_size": 24.5, "mean_absolute_difference_in_changes_between_members_as_percent_of_their_mean_size": 8.5}, "PBEsol against r²SCAN": {"on_each_member's_sign": {"agree": 5, "disagree": 0}, "on_each_pair's_order": {"agree": 9, "disagree": 0, "too_close_to_tell": 1}, "mean_difference": -0.142, "mean_absolute_difference_as_percent_of_the_mean_size": 16.0, "mean_absolute_difference_in_changes_between_members_as_percent_of_their_mean_size": 13.6}}}, {"quantity": "shift from the substrate's own line, of a surface atom that the species has changed, in eV", "methods_and_checks": ["Plane-wave PAW DFT in VASP 6.6.1, as the difference of total energies with and without a core hole, corrected on a surface for the hole's periodic images. Each functional takes the same structure, which r²SCAN+rVV10 in our DFT code relaxed, mostly from a learned potential's proposal. Each element's binding energies are tied to one measured line, so the functionals' agreement on their size shows little, and it's their changes between members that test them. The runs have a frozen core, and on our test molecules r²SCAN's 2p shifts of Al, Si, P and S were on average 6 to 7% larger than all-electron PySCF's, by up to 0.6 eV, and some metals' were off by as large a share or more. A small shift whose initial- and final-state parts nearly cancel can be off by a larger one. A member with unlike atoms of an element gives the sort that its note names. Unless the quantity names an element, that atom can be of another element from one member to the next, as the one that binds comes first. Outside metals each face has its own zero, its vacuum level, so a change of binding energy between faces includes that of their potentials, and spectra wouldn't show it as it stands. Members can differ in their site and coverage, and their own records have the known errors."], "members": [{"member": "bare C54-TiSi₂(001)", "note": "2p3/2 of surface Ti bonded to 8 Si, and to O of the species; its sort is unchecked against measurements", "r²SCAN": 0.67, "RPBE": 0.62, "PBEsol": 0.62}, {"member": "bare CoSi₂(111), ending in a Si–Co–Si trilayer", "note": "2p3/2 of surface Si bonded to 3 Co and 3 Si, and to O of the species; its sort is unchecked against measurements", "r²SCAN": 0.22, "RPBE": 0.19, "PBEsol": 0.19}, {"member": "bare NiSi(010), in the setting Pnma, whose b is the shortest axis", "note": "2p3/2 of surface Si bonded to 4 Ni and Si, and to O of the species; its sort is unchecked against measurements", "r²SCAN": 0.46, "RPBE": 0.41, "PBEsol": 0.41}, {"member": "bare NiAl(110)", "note": "2p3/2 of surface Al bonded to 6 Ni and 2 Al, and to O of the species; its sort is unchecked against measurements", "r²SCAN": 0.41, "RPBE": 0.41, "PBEsol": 0.4}, {"member": "bare RuAl(110)", "note": "3d5/2 of surface Ru bonded to 6 Al and 4 Ru, and to O of the species; its sort is unchecked against measurements", "r²SCAN": 0.15, "RPBE": 0.12, "PBEsol": 0.15}], "agreement": {"margin": 0.1, "all methods": {"on_each_member's_sign": {"agree": 5, "disagree": 0}, "on_each_pair's_order": {"agree": 8, "disagree": 0, "too_close_to_tell": 2}}, "RPBE against r²SCAN": {"on_each_member's_sign": {"agree": 5, "disagree": 0}, "on_each_pair's_order": {"agree": 8, "disagree": 0, "too_close_to_tell": 2}, "mean_difference": -0.032, "mean_absolute_difference_as_percent_of_the_mean_size": 8.4, "mean_absolute_difference_in_changes_between_members_as_percent_of_their_mean_size": 9.4}, "PBEsol against r²SCAN": {"on_each_member's_sign": {"agree": 5, "disagree": 0}, "on_each_pair's_order": {"agree": 8, "disagree": 0, "too_close_to_tell": 2}, "mean_difference": -0.028, "mean_absolute_difference_as_percent_of_the_mean_size": 7.3, "mean_absolute_difference_in_changes_between_members_as_percent_of_their_mean_size": 10.9}}}]}